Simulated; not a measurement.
{"formula": "Ca3Mg4Rh4", "space_group": "Immm", "property": "optical response and colour of a metal", "method": {"name": "r²SCAN", "program": "dft", "known_error": "In our tests on 21 metals, its reflectance near 633 nm missed the measured one by 4 percentage points in the median, but by 19 to 28 in copper, TiN and AuAl₂, and in an earlier test by 38 in VN."}, "notes": ["The spectrum is that of independent particles, without local fields or spin–orbit coupling. The free electrons' damping isn't calculated, but taken as 0.1 eV. The transitions between bands are smeared by 0.1 eV, and their lifetimes, which would smooth peaks and dips, are left out.", "A reflectance is a flat surface's at normal incidence, and the colour is that of its mirror reflection in daylight. They and ε are means over polarisations. The film is free-standing and has that mean ε, and the sunlight is AM1.5G. The sphere is far smaller than the wavelength, and a value for a range is a mean over photon energy. The dip is the lowest clear local minimum from 390 to 750 nm, and its place is only rough.", "The lowest plasmon is taken as the first energy at which ε₁ rises through zero with an ε₂ under 2, or under 5 if that zero is sharp. The strongest peak of energy loss can lie far higher."], "structure": {"cell": {"a": 4.359, "b": 7.198, "c": 14.32}, "sites": [["Ca", "2a", 0, 0, 0], ["Ca", "4j", 0.5, 0, 0.3834], ["Mg", "8l", 0, 0.3008, 0.3265], ["Rh", "4h", 0, 0.1761, 0.5], ["Rh", "4i", 0, 0, 0.2171]], "relaxed_in": "r²SCAN", "starting_structure": "a calculated one from the Alexandria database"}, "values": {"unscreened_plasma_energy_of_free_electrons_eV": 3.47, "least_unscreened_plasma_energy_over_polarisations_eV": 2.94, "polarisation_of_plasmon_and_onset": "along b", "lowest_plasmon_eV": 7.52, "interband_onset_eV": null, "reflectance_percent": {"450 nm": 54, "550 nm": 53, "633 nm": 56, "650 nm": 57}, "permittivity_at_633_nm": {"ε1": -3.9, "ε2": 16}, "dip_in_reflectance": {"wavelength_nm": 480, "reflectance_percent": 53}, "interband_ε2": {"0.5 eV": 54, "0.75 eV": 47, "1 eV": 35, "1.25 eV": 32, "1.5 eV": 21, "2 eV": 16, "3 eV": 12, "5 eV": 2.7}, "plasmonic_quality_−ε1/ε2_at_633_nm": 0.24, "colour_CIELAB": {"L*": 78, "a*": 2, "b*": 0, "C*": 2}, "sunlight_absorbed_by_an_opaque_piece_percent": 39, "daylight_through_a_10_nm_film_percent": 28, "width_of_hyperbolic_range_eV": 0.0, "absorption_of_a_small_sphere_in_water_um2_per_um3": {"400 to 700 nm": 18, "700 to 1350 nm": 5.5}, "mean_interband_ε2_from_800_to_2500_nm": 38}, "ground_state": {"method": "r²SCAN", "program": "dft", "energy_above_hull_meV_per_atom": 92, "magnetic_order": "none"}, "notes_on_the_results": {"notes": ["The free electrons' plasma energy is 3.47 eV (3.3 along a, 4.1 along b and 2.9 along c). The plasmon is given for light polarised along b, where the crystal conducts best. With the transitions between bands, the lowest plasmon lies at 7.52 eV, where that polarisation's ε₁ rises through zero and ε₂, with the free electrons' part, is 1.7. By axis, the lowest plasmons are: 7.20 eV (a zero at 1.53 eV is too damped) along a, 7.52 eV along b and 7.34 eV (a zero at 0.38 eV is too damped) along c.", "For light polarised along b, the ε₂ of the transitions between bands is already over 1 at 0.3 eV, the lowest energy that is looked at, so no onset is given. A clear window, in which it stays under 1 just above the plasmon, is looked for only where the plasmon lies under 5 eV.", "At 633 nm, depending on the polarisation, it reflects 54% along a, 55% along b and 59% along c, a contrast of 4 points by the unrounded values.", "Between 0.5 and 5 eV, a small sphere of it in water absorbs with its most prominent peak at 4.69 eV, where its cross-section for each volume is 175 μm² per μm³ and ε is −3.2 + 2.5i for the polarisation that absorbs most. The sphere's plasmon needs ε₁ near −3.5 and a small ε₂.", "From 0.38 eV to 1.14 eV, ε₁ is negative for one polarisation and positive for another, and that is the widest of several such stretches. But to count as hyperbolic it has to be larger in size than ε₂ in both, and no such range is 0.05 eV wide. Within that stretch it comes nearest at 0.48 eV, where ε is −23 + 78i along a, −39 + 75i along b and 21 + 40i along c."]}, "run_times": {"this_property": ["r²SCAN single point with independent-particle optics (11 atoms, 300 k-points, 150-point k-mesh for the optics, 170 bands, k·p interpolation between the k-points): 1.7 min on 4 vCPUs (AMD EPYC)."]}}